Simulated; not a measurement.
{"formula": "FeNi6As", "space_group": "P4/mmm", "property": "orbital make-up of the electronic states", "method": {"name": "r²SCAN, with Löwdin's projections of the states", "program": "our DFT code", "known_error": "In our tests on 61 crystals, our DFT code and VASP agreed within 0.05 eV on a centre and 1 point on a share nine times in ten, but another choice of orbitals often changes a share by 10 to 60% of itself, and typically moves a centre by 0.1 eV, or by 0.3 for an early metal's d and 0.7 for a metal's p."}, "notes": ["Our DFT code projects the states on free atoms' orbitals, made orthogonal by Löwdin's method, and our own script averages over energy, so counts and shares are approximate.", "A shell's centre is the mean energy of the middle 80% of its filled states, over all its element's atoms, and its marks are the means around their 10% and 90% points. Its count includes its share of the bonds, so a formally empty shell has one too.", "Energies are from the Fermi level, and states are counted down to −12 eV, or −17 for As 4s and As 4p. A shell may have gaps between its marks, so its centre is a mean and needn't be a level. Weight in a distant band can pull a mark far out, and the centre too.", "Densities of states are of both spins, and are converged to about 5%, except beside narrow peaks and in dips. Those at the Fermi level are averaged over about 0.1 eV, so beside a steep edge they take in its tail.", "The rest of the states lies in shells that aren't named, such as most elements' outer s, or in no orbital, as between the atoms. Most metals' empty p shells aren't projected on, so their neighbours' counts and shares take in part of that weight.", "The remaining notes are on the crystal's structure and ground state.", "r²SCAN puts the magnetic metals Cr, Fe and Co too low in energy beside many of their compounds, so one that has been made can seem unstable, most of all where that element is among its competing phases.", "r²SCAN can give a metal moments that are too large, or that the real one lacks, and can choose the wrong order."], "caution": "The crystal's structure or ground state is in some doubt; see the notes after the results.", "structure": {"cell": {"a": 3.529, "c": 7.114}, "sites": [["Fe", "1a", 0, 0, 0], ["Ni", "1c", 0.5, 0.5, 0], ["Ni", "1d", 0.5, 0.5, 0.5], ["Ni", "4i", 0, 0.5, 0.2448], ["As", "1b", 0, 0, 0.5]], "relaxed_in": "r²SCAN", "starting_structure": "a calculated one from the Alexandria database"}, "values": {"filled_shells": {"Fe 3d": {"electrons_per_atom": 6.5, "centre_eV": -3.94, "lower_mark_eV": -5.5, "upper_mark_eV": -1.5}, "Ni 3d": {"electrons_per_atom": 8.8, "centre_eV": -2.36, "lower_mark_eV": -4.4, "upper_mark_eV": -1.0}, "As 4s": {"electrons_per_atom": 1.7, "centre_eV": -12.64, "lower_mark_eV": -14.1, "upper_mark_eV": -4.9}, "As 4p": {"electrons_per_atom": 3.8, "centre_eV": -5.71, "lower_mark_eV": -7.9, "upper_mark_eV": -2.0}}, "states_at_the_fermi_level_per_eV_per_atom": 0.77, "mean_states_per_eV_per_atom_in_ranges_from_the_fermi_level": {"−1.5 to 0 eV": 1.3, "−0.3 to 0 eV": 0.56, "0 to 0.3 eV": 0.86, "0 to 1.5 eV": 0.75}, "shares_at_the_fermi_level_percent": {"Ni 3d": 84, "As 4p": 6, "Fe 3d": 3, "the rest": 6}, "states_at_the_fermi_level_per_eV_per_atom_of_its_element": {"Fe 3d": 0.18, "Ni 3d": 0.86, "As 4s": 0.03, "As 4p": 0.38}}, "ground_state": {"method": "r²SCAN", "program": "our DFT code", "energy_above_hull_meV_per_atom": 40, "magnetic_order": "ferromagnetic", "kind_of_order_is_decided_in_this_method": false}, "notes_on_the_results": {"notes": ["Within 1.5 eV of the Fermi level the density of states, per eV and atom and averaged over about 0.1 eV, is highest (2.75) at −1.15 eV. Within 1.5 eV of the Fermi level it is lowest (0.41) at the upper end of that range.", "The remaining notes are on the crystal's structure and ground state.", "The magnetic order is undecided, since the lowest states are too close to rank with confidence."]}, "run_times": {"this_property": ["Our DFT code, r²SCAN single point with density of states (8 atoms, 500 k-points, 3,249-point k-mesh for the density of states, spin-polarised): 41 s on 16 vCPUs (AMD EPYC)."]}}